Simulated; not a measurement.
{"formula": "Co2Si3", "space_group": "P-4c2", "property": "plasma frequency and Fermi velocity", "method": {"name": "r²SCAN", "program": "The DFT code and BoltzTraP2 26.3.1", "known_error": "In our tests on 28 metals, its plasma frequencies missed the measured ones by 13% in the median and were mostly too high, most of all in the magnets Fe and FeSn, at 1.7 and 2.6 times the measured."}, "notes": ["BoltzTraP2 interpolated the bands from 540 irreducible k-points. The sums over the Fermi surface are at 300 K, without spin–orbit coupling. The plasma frequency is Drude's, unscreened. All electrons are taken to have one mean free path λ, which isn't calculated. Correlations that make electrons heavier are left out.", "These are the figures of the magnetic order that is given, and can change much with that order.", "The remaining notes are on the crystal's structure and ground state.", "A real form can lie above another if it is made at high pressure or temperature. DFT can also misrank two forms, as r²SCAN puts rutile above anatase, and hcp Co above bcc.", "r²SCAN puts the magnetic metals Cr, Fe and Co too low in energy beside many of their compounds, so one that has been made can seem unstable, most of all where that element is among its competing phases."], "caution": "The crystal's structure or ground state is in some doubt; see the notes after the results.", "values": {"plasma_frequency_eV": 3.5, "rms_fermi_velocity_1e5_m_per_s": 3.31, "resistivity_times_mean_free_path_1e-16_ohm_m2": 15.5, "lowest_plasma_frequency_eV": 2.83, "highest_plasma_frequency_eV": 3.8, "resistivity_times_mean_free_path_along_best_axis_1e-16_ohm_m2": 13.1, "resistivity_times_mean_free_path_along_worst_axis_1e-16_ohm_m2": 24.2, "spin_polarisation_of_current_percent": 52}, "structure": {"cell": {"a": 5.35, "c": 8.336}, "sites": [["Co", "2a", 0, 0, 0.25], ["Co", "2d", 0.5, 0.5, 0], ["Co", "4i", 0, 0.5, 0.1304], ["Si", "4e", 0.3276, 0.3276, 0.25], ["Si", "8j", 0.1519, 0.3007, 0.9057]], "relaxed_in": "r²SCAN", "starting_structure": "a calculated one from the Materials Project"}, "ground_state": {"method": "r²SCAN", "program": "dft", "energy_above_hull_meV_per_atom": 264, "magnetic_order": "ferromagnetic"}, "notes_on_the_results": {"notes": ["The plasma frequency is 3.80 eV in the ab plane and 2.83 along c, with a root mean square of 3.50.", "The resistivity times λ is 13.1 × 10⁻¹⁶ Ω m² in the ab plane and 24.2 along c, with a harmonic mean of 15.5.", "The mean plasma frequency is 3.05 eV for the majority spin and 1.72 eV for the minority spin, which add in squares. In these sums the two spins have 0.19 and 0.32 states per eV and atom, with root-mean-square velocities of 4.68 and 2.06 × 10⁵ m/s. With one relaxation time, the current's spin polarisation is 52%, in favour of the majority spin.", "The remaining notes are on the crystal's structure and ground state.", "Another structure of this formula, one from OQMD in space group P-3m1, lies 204 meV per atom below the crystal.", "DFT often gives a metal weak moments that the real one lacks, so this one's may not be real."]}, "run_times": {"this_property": ["r²SCAN single point with band energies, 8 runs (20 atoms, 384 k-points, spin-polarised): from 52 s (bands at 100 k-points) to 4.5 min (bands at 270 k-points) on 16 vCPUs, summing to 17 min.", "BoltzTraP2, band interpolation and Boltzmann transport, 4 runs (20 atoms, 18 bands): from 4 s (40 irreducible k-points) to 6 s (540 irreducible k-points) on 4 vCPUs (AMD EPYC), summing to 18 s.", "Together these used 4.6 vCPU-hours."]}}